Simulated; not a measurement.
{"formula": "ScCo2P2", "space_group": "P4/nmm", "property": "relaxed structure and formation energy", "method": {"name": "r²SCAN", "program": "dft", "known_error": "On magnetic metals in our tests, it missed measured formation enthalpies by 0.08 eV per atom and volumes by 2% on average. Its competing phases and elements may have used any of our builds. Put on one zero, their energies agreed within 0.13 meV per atom in nine of ten, but about one magnetic run in fifty ended in another state."}, "notes": ["A learned potential took the relaxation's first steps, and DFT finished it. No distortion of lower symmetry was looked for, except any that an order of spins or orbitals brings, so the crystal may be unstable against one.", "The hull is built from a list of measured and predicted phases of these elements, in the same method. Most of those were relaxed by a learned potential and then loosely by DFT, which in a few left the potential's cell as it was.", "In our tests the cohesive energies of 22 transition metals missed by 0.4 eV per atom on average, and a compound carries its elements' errors in proportion.", "The states at the Fermi level are averaged over about 0.1 eV.", "A label such as Co1 counts that element's sites, in the structure's order.", "The formation energy is relative to hcp Sc (ferromagnetic in r²SCAN, unlike the real metal; the moments lower that metal by about 40 meV per Sc atom), ferromagnetic fcc Co (lower in r²SCAN than its usual form) and black P (measured enthalpies usually start from red P or else from white P, which lies higher).", "r²SCAN puts the magnetic metals Cr, Fe and Co too low in energy beside many of their compounds, so one that has been made can seem unstable, most of all where that element is among its competing phases. In our tests, the formation energies of CoSb, Co₂P, Zr₂Co, HfCo₂, FeGe, FeSi and Cr₃Si lay about 0.1 to 0.2 eV per atom above measured ones, but those of Pt's alloys with Cr or Fe (CrPt₃, FePt, FePt₃ and Fe₃Pt) lay about as far below.", "r²SCAN can give a metal moments that are too large, or that the real one lacks, and can choose the wrong order."], "caution": "Some of these results are doubtful; see the notes after them.", "structure": {"origin_choice": 2, "cell": {"a": 3.8, "c": 8.838}, "sites": [["Sc", "2c", 0.25, 0.25, 0.2559], ["Co", "2a", 0.75, 0.25, 0], ["Co", "2c", 0.25, 0.25, 0.6178], ["P", "2b", 0.75, 0.25, 0.5], ["P", "2c", 0.25, 0.25, 0.8643]], "relaxed_in": "r²SCAN", "before_relaxation": {"source": "a calculated one from the Alexandria database", "space_group": "P4/nmm", "origin_choice": 2, "cell": {"a": 3.8, "c": 8.979}, "sites": [["Sc", "2c", 0.25, 0.25, 0.2548], ["Co", "2a", 0.75, 0.25, 0], ["Co", "2c", 0.25, 0.25, 0.6189], ["P", "2b", 0.75, 0.25, 0.5], ["P", "2c", 0.25, 0.25, 0.8617]]}}, "values": {"formation_energy_eV_per_atom": -0.922, "energy_above_hull_meV_per_atom": 71, "cohesive_energy_eV_per_atom": 4.97, "band_gap_eV": 0.0, "states_at_fermi_level_per_eV_per_atom": 0.45, "unenhanced_sommerfeld_coefficient_mJ_per_K2_per_mol_of_atoms": 1.06, "density_g_per_cm3": 5.85, "volume_Å3_per_atom": 12.76, "magnetic_order": "ferromagnetic", "kind_of_order_is_decided_in_this_method": false, "net_moment_μB_per_formula_unit": 0.51, "dimensions_of_bonding": 3, "is_polar": false, "nearest_neighbours_Å": {"Co–P": 2.17, "Sc–P": 2.87}, "neighbours": {"Sc": "8 P (4 at 2.87 and 4 at 2.89 Å) and 9 Co (4 at 2.91, 4 at 2.95 and 1 at 3.20 Å) [1 more P at 3.46 Å]", "Co1": "4 P at 2.25 Å, 4 Co at 2.69 Å and 4 Sc at 2.95 Å [CoP₄ tetrahedron, angles 107 to 115°]", "Co2": "5 P (4 at 2.17 and 1 at 2.18 Å) and 5 Sc (4 at 2.91 and 1 at 3.20 Å) [distorted CoP₅ square pyramid]", "P1": "4 Co at 2.17 Å and 4 Sc at 2.87 Å", "P2": "5 Co (1 at 2.18 and 4 at 2.25 Å) and 4 Sc at 2.89 Å"}, "shortest_distances_of_other_pairs_Å": {"Sc–Sc": 3.8}, "lowest_mixture_of_other_formulas": [{"formula": "ScCo5P3", "space_group": "Pnma", "share_of_atoms": 0.675, "formation_energy_eV_per_atom": -0.786, "structure_is_from": "the Materials Project"}, {"formula": "ScP", "space_group": "Fm-3m", "share_of_atoms": 0.25, "formation_energy_eV_per_atom": -1.693, "structure_is_from": "the Materials Project"}, {"formula": "CoP2", "space_group": "P2_1/c", "share_of_atoms": 0.075, "formation_energy_eV_per_atom": -0.519, "structure_is_from": "the Materials Project"}], "energy_above_that_mixture_meV_per_atom": 71}, "notes_on_the_results": {"notes": ["Through its 8 P, Sc shares faces with 4 Sc and 5 Co, edges with 4 Sc and 4 Co, and corners with 4 Sc and 12 Co. Through its 4 P, Co1 shares edges with 4 Sc and 4 Co, and corners with 8 Sc and 8 Co (Co–P–Co 115 to 122°). Through its 5 P, Co2 shares faces with 5 Sc, edges with 4 Co, and corners with 4 Sc and 8 Co (Co–P–Co 122 to 123°).", "Another structure of this formula, one from OQMD in space group I4/mmm, lies 62 meV per atom below the crystal. That structure has a formation energy of −0.984 eV per atom and 12.7 Å³ per atom, and is listed with 5 atoms in its primitive cell. On its own mesh of k-points, that structure's gap is zero in r²SCAN (a full calculation may find another magnetic order, and a gap that differs by about 1 eV).", "The magnetic order is undecided, since the lowest states are too close to rank with confidence."]}, "run_times": {"relaxation_and_ground_state": ["The learned potential PET-OMat, first guess at the structure, which DFT may not use (10 atoms): 8 s on 4 vCPUs (AMD EPYC).", "r²SCAN single point, 6 runs (10 atoms): from 8 s (384 k-points, light settings) to 26 s (648 k-points, spin-polarised) on 4 vCPUs (Intel Xeon), summing to 1.9 min.", "r²SCAN single point, 10 runs (spin-polarised): from 19 s (10 atoms, 1,024 k-points) to 2.1 min (40 atoms, 256 k-points) on 16 vCPUs (Intel Xeon), summing to 9.7 min.", "r²SCAN relaxation, 8 runs (spin-polarised): from 24 s (10 atoms, 294 k-points, 7 steps) to 2.6 min (20 atoms, 512 k-points, 5 steps) on 16 vCPUs (Intel Xeon), summing to 10 min.", "r²SCAN relaxation (10 atoms, 294 k-points, 6 steps): 24 s on 4 vCPUs (Intel Xeon).", "r²SCAN single point (10 atoms, 384 k-points, spin-polarised, light settings): 3.5 min on 4 vCPUs (Intel Xeon).", "r²SCAN single point, 2 runs (20 atoms, spin-polarised, light settings): 23 s (256 k-points) and 58 s (192 k-points) on 16 vCPUs (Intel Xeon).", "r²SCAN single point with band energies (10 atoms, 1,024 k-points, bands at 178 k-points, spin-polarised): 27 s on 16 vCPUs (Intel Xeon).", "Together these used 6.1 vCPU-hours."]}}